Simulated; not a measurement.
{"fragment": "CH2CH2I", "formula": "C2H4I", "covered_by": "PF3*, 4 in the cell, or 3.6 a nm²", "face": "Mo(110)", "about": "Part of a network of reactions for the thermal atomic layer deposition of Mo on itself. The slab was cut from the crystal at rev-vdW-DF2's lattice (a = 3.149 Å), and is 6.7 Å thick, with its lowest 50% of atoms held. In rev-vdW-DF2's tests of this slab with Cl, CO and an adatom, a finer k-mesh than the energies' moved an energy of adsorption by up to 0.03 eV (1.5%), a wider cell (where the site was the same) by 0.02 eV (0.8%), and more held layers by 0.02 eV (0.9%), where the percentages are of those energies' mean size. ", "method": "Plane-wave PAW DFT in our DFT code. rev-vdW-DF2 made the structures and vibrations, from starts that learned potentials proposed, and r²SCAN+rVV10, optB88-vdW and RPBE are single points on those structures. optB88-vdW is close kin to rev-vdW-DF2, so their agreement shows little. RPBE has no dispersion, so it binds large fragments too weakly, to the slab and to each other. A star marks what is adsorbed. Energies are electronic, with no zero-point energy unless they say so. PET-MAD ran with D3 dispersion. The slab is Mo64, with its lowest 32 atoms held, in a cell of 1.12 nm² by 22.5 Å, with a dipole correction. Its k-mesh is 2×2 shifted for structures and 3×3 for energies, which are extrapolated from a Gaussian smearing of 0.2 eV. Each energy had a search for lower electronic states. rev-vdW-DF2's also tested for a magnet, and the other methods have spin only where it found one. In a bond or a structure the slab's atoms are marked (s) and the layer's (l), and z is from the slab's highest atom under the layer alone. Atoms count as bonded within 1.22 times the sum of their covalent radii plus 0.1 Å, and hollows of different stacking aren't told apart. Wavenumbers are with the slab held still, so by the reduced mass the stretch of a bond to one of its atoms is too low, by up to about half where that atom is much the lighter. The layer is held still too, so the stretch of a heavy atom's bond to one of its light atoms can be several times too low. The layer's copies are spectators, and whatever the equation names is added to them. Every structure has that same count, which stay whole on the slab but are arranged anew, and its energy is taken against the layer alone, as its own search arranged it, which needn't be the lowest way. What is added can squeeze the spectators into the rest of a small cell, which can cost more than on a wide face at this coverage. Only a metal atom that is added, bare or in a complex, may bond to spectators, and not if one of its ligands is their like. Any other bond to one counts as another species, and so as another step. Whether such a layer would form, or last at a process's temperature, isn't tested here.", "the_layer_alone_in_rev-vdW-DF2": {"copies_by_their_bonds": {"P to 2 Mo": 4}}, "known_errors": ["Against 9 binding energies of H, O and small molecules on Ru, Rh and Ir, derived from measurements, the mean absolute error was 0.33 eV (29% of the mean size) in rev-vdW-DF2, 0.49 (43%) in r²SCAN+rVV10, 0.33 (29%) in optB88-vdW and 0.29 (25%) in RPBE. In rev-vdW-DF2, all of them were too strong. RPBE's error is mostly that of NH₃ and two alkanes, which it binds too weakly or not at all. In rev-vdW-DF2, 7 differences between them of over 0.2 eV (0.61 on average) were 25% off, and 100% had the right sign. So rev-vdW-DF2 missed our pass mark (0.2 eV and 25%, with differences under 50% off and 85% right in sign). Trends between faces are barely tested. No measured case had a halogen, a precursor or a large ligand, or was on Mo or a compound.", "That check is of clean faces. Among spectators only two values were checked, water's binding among O on Ru and CO's barrier to burning among O on Rh (with 0.44 of a layer, against the measured 0.5), and the mean absolute error was 0.18 eV (20% of the mean size) in rev-vdW-DF2, 0.33 (37%) in r²SCAN+rVV10, 0.18 (21%) in optB88-vdW and 0.27 (30%) in RPBE. These are too few for a pass.", "A lower arrangement may exist. A fragment that is no step's reactant has seldom had such a start.", "Of 161 random states and tops on covered faces, a search twice as long from another seed found one lower by over 0.1 eV for 29 (18%), by 1.12 eV at most, and only a higher one for 25. It found one for 1 of the 2 that had none.", "In 14 random cases with no spin in the narrower cells, VASP's r²SCAN+rVV10 gave the saddles' heights over their two ends within 0.008 eV of this program's on average (1.0% of their mean size), and 0.04 eV at worst."], "search": "The learned potential PET-MAD relaxed 72 starts, and then 48 changes to the lowest. Some were set aside, as it broke up (32 starts). Another learned potential relaxed the lowest again. DFT relaxed 5 of the proposed structures.", "reaction": "2 CH4(g) + HI(g) → CH2CH2I* + 2.5 H2(g)", "its_energy_eV": {"covered": {"rev-vdW-DF2": -0.25, "r²SCAN+rVV10": -0.25, "optB88-vdW": -0.24, "RPBE": 1.44, "range": "1.69 eV, 310% of their mean size (0.01 eV without RPBE)", "signs": "differ, but only by RPBE's"}}, "in_rev-vdW-DF2": {"bonded": "C to 3 Mo; H to 1 Mo; I to 3 Mo", "bonds_to_the_slab_Å": {"C1–Mo(s)": [2.32, 2.44, 2.63], "H2–Mo(s)": [2.06], "I7–Mo(s)": [2.79, 2.81, 3.4]}, "own_bonds_Å": {"C1–H2": 1.15, "C1–H3": 1.13, "C1–C4": 1.5, "C4–H5": 1.09, "C4–H6": 1.1, "C4–I7": 2.33}, "bader_charge_e": -0.38, "bader_charges_e": {"C1": -0.41, "H2": -0.03, "H3": 0.01, "C4": -0.12, "H5": 0.07, "H6": 0.07, "I7": 0.03}, "work_function_eV": {"the_layer_alone": 5.43, "with_it": 5.05}, "wavenumbers_cm-1": "62 83 116 173 216 259 326 415 557 728 962 997 1047 1133 1193 1348 1397 2460 2651 2983 3089", "to_the_nearest_spectators_Å": ["I7–F(l) 3.47", "I7–F(l) 3.50", "I7–P(l) 4.00"], "structure_Å": "C1 0.00 0.00 1.81; H2 0.23 -1.12 1.92; H3 0.99 0.46 2.10; C4 -0.93 0.32 2.96; H5 -0.98 1.37 3.24; H6 -0.82 -0.33 3.84; I7 -3.12 -0.20 2.40; Mo(s) -0.13 -1.56 -0.05; Mo(s) -1.05 0.98 -0.01; Mo(s) 1.62 0.97 -0.01; Mo(s) -2.85 -1.59 -0.02; Mo(s) -3.80 1.01 -0.02; F(l) -5.74 1.92 3.27; F(l) -2.83 3.17 3.30; P(l) -6.55 -2.23 2.06"}, "notes": ["So that value says nothing of the layer's effect, and isn't given."], "run_times": ["a search for a fragment's layers with the learned potential PET-MAD (100 atoms): 1,724 s on 16 vCPUs (AMD EPYC).", "anneals by molecular dynamics, and relaxations with a learned potential, and not DFT (80 atoms): 136 s on one shared H100.", "relaxations with a learned potential, and not DFT, 2 runs (80 to 87 atoms): 1 to 2 s each on one shared H100.", "rev-vdW-DF2 relaxation of a slab in our DFT code, 9 runs (80 to 87 atoms): 97 to 403 s each on 16 vCPUs (AMD EPYC, Intel Xeon).", "rev-vdW-DF2 single point on a slab in our DFT code, with a search for lower electronic states, 4 runs (80 to 87 atoms): 33 to 986 s each on 16 vCPUs (AMD EPYC, Intel Xeon).", "a search for a fragment's poses with the learned potential PET-MAD (71 atoms): 497 s on 16 vCPUs (AMD EPYC).", "a search for a fragment's poses among spectators with the learned potential PET-MAD (87 atoms): 644 s on 16 vCPUs (AMD EPYC).", "r²SCAN+rVV10 single point on a slab in our DFT code, with a search for lower electronic states, 2 runs (80 to 87 atoms): 118 to 211 s each on 16 vCPUs (AMD EPYC).", "optB88-vdW single point on a slab in our DFT code, with a search for lower electronic states, 2 runs (80 to 87 atoms): 39 to 56 s each on 16 vCPUs (AMD EPYC).", "RPBE single point on a slab in our DFT code, with a search for lower electronic states, 2 runs (80 to 87 atoms): 34 to 98 s each on 16 vCPUs (AMD EPYC, Intel Xeon).", "rev-vdW-DF2 force constants of an adsorbate by finite differences in our DFT code, 2 runs (87 atoms): 378 to 416 s each on 16 vCPUs (AMD EPYC, Intel Xeon)."]}